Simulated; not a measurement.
{"formula": "CsH", "space_group": "Cmcm", "property": "dielectric response", "method": {"name": "r²SCAN perturbation theory for the field, and r²SCAN+rVV10 finite displacements for the vibrations, at 0 K", "program": "dft", "known_error": "In our tests against measurements, in r²SCAN, electronic permittivities of main-group and closed-shell compounds were typically 4% too high (65 crystals), and static ones under 20 were 4% off (85, mostly measured at room temperature)."}, "notes": ["The indices and the reflectance, at normal incidence, hold well below the gap and above the vibrations, and the polarisability is by Clausius and Mossotti's relation. A single permittivity is a mean over directions, and the single index and the reflectance follow from the mean electronic permittivity. The principal indices are listed lowest first, and the birefringence is their spread.", "Tensors have x along a and y in the plane of a and b, and a Born tensor is that of the atom at its site's listed position, with a row for each direction of the field.", "The listed frequencies are harmonic, at Γ and transverse, with each degenerate set given once. Stability away from Γ wasn't calculated.", "The remaining notes are on the crystal's structure and ground state.", "The gap in r²SCAN+rVV10 is typically 20 to 30% too narrow, by our tests."], "caution": "The crystal's structure or ground state is in some doubt; see the notes after the results.", "structure": {"cell": {"a": 3.911, "b": 11.507, "c": 5.014}, "sites": [["Cs", "4c", 0, 0.1208, 0.25], ["H", "4c", 0, 0.3891, 0.25]], "relaxed_in": "r²SCAN+rVV10", "starting_structure": "a calculated one from the Materials Cloud three-dimensional crystals database, as copied in the data set Massive Atomic Diversity"}, "values": {"static_permittivity": 9.31, "electronic_permittivity": 3.24, "ionic_permittivity": 6.07, "refractive_index": 1.8, "principal_refractive_indices": [1.793, 1.803, 1.804], "birefringence": 0.01, "reflectance_below_the_gap": 0.082, "electronic_polarisability_Å3_per_formula_unit": 5.76, "static_permittivity_tensor": [[9.87, 0, 0], [0, 9.06, 0], [0, 0, 9.01]], "electronic_permittivity_tensor": [[3.22, 0, 0], [0, 3.25, 0], [0, 0, 3.25]], "born_charges_e": [{"site": "Cs", "mean": 1.12, "tensor": [[1.1, 0, 0], [0, 1.12, 0], [0, 0, 1.15]]}, {"site": "H", "mean": -1.12, "tensor": [[-1.1, 0, 0], [0, -1.12, 0], [0, 0, -1.15]]}], "infrared_active_frequencies_cm-1": [399, 433, 449], "permittivity_that_each_adds": [2.22, 1.94, 1.92], "other_optical_frequencies_cm-1": [30, 69, 78, 397, 530, 535], "highest_polar_longitudinal_frequency_cm-1": 748}, "measured": ["Measured on CsH (Fm-3m): refractive index 1.28 (at 589 nm)."], "ground_state": {"method": "r²SCAN+rVV10", "program": "dft", "energy_above_hull_meV_per_atom": 16, "magnetic_order": "none"}, "notes_on_the_results": {"notes": ["Of the 6.07 that the ions add to the mean permittivity, 2.22 comes from the vibration at 399 cm⁻¹ (kinetic energy 99% H), 1.94 from that at 433 cm⁻¹ (99% H) and 1.92 from that at 449 cm⁻¹ (99% H). The polar vibrations' mean frequency, weighted by what each adds and taken over inverse squares, is 424 cm⁻¹.", "The lowest optical vibration's kinetic energy is 100% Cs, and the highest one's 100% H.", "The structure's symmetry forbids piezoelectricity.", "The remaining notes are on the crystal's structure and ground state.", "The crystal lies 16 meV per atom above another structure of this formula, one from the Materials Project in space group Pm-3m.", "Another structure of this formula, a measured one (COD 9008622) in space group Fm-3m, lies 9 meV per atom below the crystal."]}, "run_times": {"this_property": ["r²SCAN+rVV10 finite-difference Γ-point phonons with their ground state (4 atoms, 144 k-points): 12 s on 16 vCPUs (Intel Xeon).", "r²SCAN DFPT permittivity and Born charges with their ground state (4 atoms, 144 k-points, further k-points of its own for the field's response): 11 s on 4 vCPUs (AMD EPYC).", "Together these used 3.9 vCPU-minutes."]}}